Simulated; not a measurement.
{"formula": "NiTa8C4S8", "space_group": "R-3m", "property": "magnetic ground state among collinear orders", "method": {"name": "r²SCAN", "program": "dft", "known_error": "On metals of V to Ni other than oxides and halides in our tests, it told rightly whether a magnet has a net moment or is an antiferromagnet in 82 of 96, made strong magnets' net moments 14% too large on average, and gave moments to 13 of 22 that have no magnetic order. Its competing phases and elements may have used any of our builds. Put on one zero, their energies agreed within 0.13 meV per atom in nine of ten, but about one magnetic run in fifty ended in another state."}, "notes": ["The moments are spins alone, and a site's is that within a sphere whose radius is about 0.4 of its atom's shortest bond.", "A label such as S2 counts that element's sites, in the structure's order.", "The values with spin–orbit coupling rest on a further run, with no atom moved and the spins started along c. All the others leave it out.", "Moments that are too large can reverse the polarisation's sign, as they do in iron.", "In our tests r²SCAN made most magnetic metals' net moments too large, a few by over half. A weak moment can be several times too large, and even a large one may not be real."], "caution": "Some of these results are doubtful; see the notes after them.", "values": {"magnetic_order": "ferromagnetic", "kind_of_order_is_decided_in_this_method": true, "net_moment_μB_per_formula_unit": 1.66, "magnetisation_T": 0.06, "site_moments_μB": {"Ni": 1.21, "S2": 0.04}, "spin_polarisation_at_fermi_level_percent": -5, "with_spin_orbit": {"sizes_of_spin_moments_μB": {"Ni": 1.21}, "net_spin_moment_μB_per_formula_unit": 1.63}, "without_it_on_the_same_k_points": {"sizes_of_spin_moments_μB": {"Ni": 1.21}, "net_spin_moment_μB_per_formula_unit": 1.63}, "list_of_orders": [{"order": "parallel spins", "energy_meV_per_magnetic_atom": 0}, {"order": "spins opposed in none of the Ni–Ni pairs at 6.61 Å and all at 9.32 Å", "energy_meV_per_magnetic_atom": 4.6}, {"order": "spins opposed in 2/3 of the Ni–Ni pairs at 6.61 Å and 2/3 at 9.32 Å", "energy_meV_per_magnetic_atom": 16.7}, {"order": "spins opposed in 1/3 of the Ni–Ni pairs at 6.61 Å and 1/6 at 9.32 Å", "energy_meV_per_magnetic_atom": 17.3}]}, "structure": {"cell": {"a": 6.609, "c": 25.504}, "sites": [["Ni", "3a", 0, 0, 0], ["Ta", "6c", 0, 0, 0.1221], ["Ta", "18h", 0.1632, 0.8368, 0.2119], ["C", "3b", 0, 0, 0.5], ["C", "9d", 0.5, 0, 0.5], ["S", "6c", 0, 0, 0.2757], ["S", "18h", 0.1664, 0.8336, 0.6087]], "relaxed_in": "r²SCAN", "starting_structure": "a calculated one from the Materials Project"}, "ground_state": {"method": "r²SCAN", "program": "dft", "energy_above_hull_meV_per_atom": 18}, "notes_on_the_results": {"notes": ["By their coarse meshes of k-points, the list's energies can be several meV off.", "The polarisation is averaged over about 0.1 eV, and is negative since it favours the minority spin.", "This is the lowest state found from six collinear starts. The list's distances and energies, per Ni, are from rougher runs with fewer k-points, on the structure relaxed from parallel spins. With the full k-points, and relaxed only where that promised a gain, the best other state lies 7.3 meV per Ni higher. The list leaves out further states, from +20 up."]}}